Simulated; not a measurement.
{"formula": "Cs2W3O9(TeO3)", "space_group": "P6_3", "property": "the elastic constants, and the bulk, shear and Young's moduli", "method": {"name": "small strains, starting from the crystal as relaxed in optB86b-vdW", "program": "VASP 6.6.1", "run_in": "optB86b-vdW", "as_run": ["VASP strained the relaxed crystal, in optB86b-vdW."], "by_quantity": ["bulk modulus: optB86b-vdW, Hill's mean"], "in_general": "The cell is strained slightly along each independent direction, its atoms are relaxed, and the elastic constants are read from the stresses, in the ground state's own method and magnetic order. The moduli are Hill's means for a dense polycrystal at 0 K. They say how a perfect crystal gives at first, and nothing of when it yields or breaks. Our DFT code, VASP or ABINIT gives the forces and stresses, and our own scripts fit the constants to them. Outside our DFT code they also relax the atoms, and they correct VASP's stress for its cutoff."}, "notes": ["VASP strained the relaxed crystal, in optB86b-vdW."], "caution": "Some of these results are doubtful; see the notes after them.", "structure": {"cell": {"a": 7.366, "c": 12.336}, "sites": [["Cs", "2b", "1/3", "2/3", 0], ["Cs", "2b", "1/3", "2/3", 0.3558], ["W", "6c", 0.1487, 0.338, 0.6632], ["Te", "2a", 0, 0, 0.4228], ["O", "6c", 0.09, 0.5483, 0.6269], ["O", "6c", 0.1219, 0.2481, 0.1729], ["O", "6c", 0.1266, 0.8636, 0.4976], ["O", "6c", 0.1946, 0.3852, 0.8035]], "relaxed_in": "optB86b-vdW", "starting_structure": "a measured one from the Crystallography Open Database"}, "values": {"bulk_modulus_in_GPa": 59, "shear_modulus_in_GPa": 33, "Young's_modulus_in_GPa": 83}, "notes_on_the_results": {"notes": ["Elastic constants in GPa (atoms relaxed under strains of about 1%, x along a and y in the plane of a and b): C₁₁ = 161, C₁₂ = 61.1, C₁₃ = 31.3, C₃₃ = 53.6, C₄₄ = 22.7.", "A polycrystal, by Hill's mean: bulk modulus 58.9 GPa, shear modulus 32.7 GPa, Young's modulus 82.7 GPa, Poisson's ratio 0.27. The crystal is so anisotropic that the mean is only a rough guide, since Reuss's and Voigt's bounds put the bulk modulus between 48.7 and 69.2 GPa."]}, "run_times": {"this_calculation": ["The learned potential PET-OMat, finite-difference Hessian to precondition DFT's relaxation, 5 runs (36 atoms): 10 to 22 s each on 4 vCPUs (Intel Xeon), summing to 75 s.", "VASP, optB86b-vdW relaxation in a fixed cell for the elastic constants, 5 runs (36 atoms, 48 k-points): from 6.2 min (2 steps) to 65 min (9 steps) on 32 vCPUs, summing to 2.2 h.", "Together these used 71 vCPU-hours."]}}